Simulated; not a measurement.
{"formula": "BaAu2ZnAl", "space_group": "I-4m2", "property": "orbital make-up of the electronic states", "method": {"name": "r²SCAN, with Löwdin's projections of the states", "program": "our DFT code", "known_error": "In our tests on 61 crystals, our DFT code and VASP agreed within 0.05 eV on a centre and 1 point on a share nine times in ten, but another choice of orbitals often changes a share by 10 to 60% of itself, and typically moves a centre by 0.1 eV, or by 0.3 for an early metal's d and 0.7 for a metal's p."}, "notes": ["Our DFT code projects the states on free atoms' orbitals, made orthogonal by Löwdin's method, and our own script averages over energy, so counts and shares are approximate.", "A shell's centre is the mean energy of the middle 80% of its filled states, over all its element's atoms, and its marks are the means around their 10% and 90% points. Its count includes its share of the bonds, so a formally empty shell has one too.", "In our tests against measurement (in arXiv:1505.05245 and arXiv:2007.11150), r²SCAN put the d states of Zn and Cd 1.6 to 3.2 eV too high.", "Energies are from the Fermi level, and states are counted down to −12 eV, or −17 for Ba 5p, Zn 3d and Al 3p. A shell may have gaps between its marks, so its centre is a mean and needn't be a level. Weight in a distant band can pull a mark far out, and the centre too.", "Densities of states are of both spins, and are converged to about 5%, except beside narrow peaks and in dips. Those at the Fermi level are averaged over about 0.1 eV, so beside a steep edge they take in its tail.", "The rest of the states lies in shells that aren't named, such as most elements' outer s, or in no orbital, as between the atoms. Most metals' empty p shells aren't projected on, so their neighbours' counts and shares take in part of that weight.", "The empty d shell of Ba is projected on for the shares, and not for the counts.", "The d shell of Ba is wide enough to take in part of the neighbours' states, so its weight at the Fermi level can be too high.", "These states are calculated without spin–orbit coupling, which would split Au 5d and Ba 5p."], "structure": {"cell": {"a": 4.479, "c": 11.494}, "sites": [["Ba", "2a", 0, 0, 0], ["Au", "4e", 0, 0, 0.3674], ["Zn", "2c", 0, 0.5, 0.25], ["Al", "2d", 0, 0.5, 0.75]], "relaxed_in": "r²SCAN", "starting_structure": "a calculated one from the Alexandria database"}, "values": {"filled_shells": {"Ba 5p": {"electrons_per_atom": 6.0, "centre_eV": -13.63, "lower_mark_eV": -13.8, "upper_mark_eV": -13.1}, "Au 5d": {"electrons_per_atom": 9.7, "centre_eV": -4.99, "lower_mark_eV": -6.0, "upper_mark_eV": -4.0}, "Zn 3d": {"electrons_per_atom": 10.0, "centre_eV": -7.58, "lower_mark_eV": -7.7, "upper_mark_eV": -6.7}, "Al 3p": {"electrons_per_atom": 2.7, "centre_eV": -3.04, "lower_mark_eV": -7.0, "upper_mark_eV": -0.3}}, "states_at_the_fermi_level_per_eV_per_atom": 0.47, "mean_states_per_eV_per_atom_in_ranges_from_the_fermi_level": {"−1.5 to 0 eV": 0.39, "−0.3 to 0 eV": 0.43, "0 to 0.3 eV": 0.55, "0 to 1.5 eV": 0.45}, "shares_at_the_fermi_level_percent": {"Al 3p": 38, "Ba 5d": 24, "Au 5d": 7, "the rest": 31}, "states_at_the_fermi_level_per_eV_per_atom_of_its_element": {"Ba 5d": 0.56, "Au 5d": 0.083, "Zn 3d": 0.006, "Al 3p": 0.87}}, "ground_state": {"method": "r²SCAN", "program": "our DFT code", "energy_above_hull_meV_per_atom": 28, "magnetic_order": "none"}, "notes_on_the_results": {"notes": ["Within 1.5 eV of the Fermi level the density of states, per eV and atom and averaged over about 0.1 eV, is highest (0.62) at +0.30 eV. Within 1.5 eV of the Fermi level it is lowest (0.30) at −1.15 eV."]}, "run_times": {"this_property": ["Our DFT code, r²SCAN single point with density of states, 2 runs (5 atoms, 9×9×9 k-mesh, 16×16×16 k-mesh for the density of states): 59 to 67 s each on 4 vCPUs (AMD EPYC).", "Of these, the runs added for the analysis of the shells (methods run: r²SCAN) used 3.9 vCPU-minutes.", "Of these, the runs added for the analysis of the Fermi level (methods run: r²SCAN) used 4.5 vCPU-minutes.", "A calculation may also rest on runs that weren't added for it."]}}